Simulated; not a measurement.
{"material": "amorphous Ti₀.₈Hf₀.₂O₂ on GaN", "family": "amorphous insulators on GaN and silicon carbide", "design": {"channel": "GaN", "host": "Ti", "guest": "Hf", "share": 0.2, "nitrogen": 0}, "what": "one periodic stack of amorphous Ti₀.₈Hf₀.₂O₂ and GaN(0001), with two interfaces", "formula": "Ga120Hf7Ti28H18N120O79", "method": "Quenched from the melt with the learned potential PET-MAD, and partly relaxed in r²SCAN with the channel's inner planes held. The barriers use this stack's line-up, HSE06 edges for the channel, and dielectric-dependent PBE0 edges for the vibrating glass. The channel is two mirrored halves, whose backs are capped with hydrogen and face each other across a gap.", "check_against_measurements": {"summary": "Barriers for holes were compared with 18 photoemission values from three groups, mostly of simple oxides on GaN. A change of insulator within one group's values was 0.63 eV off, against 1.03 eV for predicting no change, but among the metal oxides alone it was hardly better than predicting no change. Barriers for electrons failed the same check (1.6 eV off, no better than no change), and oxynitrides, the interface's own dipole and the other properties are unchecked.", "properties": {"barrier for holes": {"bar": "missed, with an error in a change of 0.63 eV, where 0.5 was allowed and predicting no change gives 1.03", "least_change_taken_as_resolved": "0.65 eV"}}, "failed": {"barrier for electrons": "an error in a change of 1.63 eV, against a bar of 0.50 and 1.60 for predicting no change"}}, "known_limit": "Against 12 measured cases on GaN and SiC, ten of this method's conduction edges were within about 0.8 eV, as often high as low. MgO's was about 3 eV too low, and that of an oxide of Al and Ti 1.5 eV too high. So a change in the barrier for electrons between insulators was no better than predicting none.", "caveats": ["By our own rule, a cell is partly crystallised if its cations' strongest Bragg peak is over half a perfect crystal's. Glassy ones have 0.15 to 0.4 of it, and some lie between.", "The hybrid's gaps of these glasses can miss those of real films by about 2 eV either way. Silica's is 9.9 eV against a measured 8.9 (Afanas'ev and Stesmans, 2000), and MgO's barriers on GaN are 2.3 eV for holes and 0.1 for electrons, against a measured 1.2 and 2.8 (Supardan and colleagues, 2019)."], "against_photoemission": "This very pair wasn't compared. In the check's TiO₂ on GaN, the insulator's conduction edge over the channel's valence edge is 0.53 eV above one group's measured value, and the barrier for holes is 0.34 eV above one group's measured value. This design may miss by another amount.", "quench_ps": 13.8, "partly_crystallised": false, "strongest_bragg_peak_of_the_cations": 0.207, "barriers_ev": {"electrons": 0.701, "holes": 0.949}, "r2scan_gap_at_one_k_point_ev": 2.388, "largest_force_left_ev_angstrom": 0.124, "structure_from_learned_potential": {"lattice_angstrom": [[9.567, 5.524, 0.0], [-9.567, 5.524, 0.0], [0.0, 0.0, 44.612]], "sites_fractional": [["Ga", 0.9944, 0.4973, 0.6297], ["Ga", 0.1628, 0.8297, 0.6295], ["Ga", 0.9939, 0.9975, 0.6275], ["Ga", 0.1599, 0.3306, 0.6271], ["Ga", 0.3261, 0.6622, 0.6318], ["Ga", 0.3247, 0.1613, 0.6269], ["Ga", 0.4931, 0.499, 0.6288], ["Ga", 0.6586, 0.8314, 0.6327], ["Ga", 0.4942, 0.9989, 0.626], ["Ga", 0.6621, 0.3331, 0.6273], ["Ga", 0.8268, 0.663, 0.6303], ["Ga", 0.8284, 0.1649, 0.6258], ["N", 0.1618, 0.6625, 0.6152], ["N", 0.3262, 0.9958, 0.613], ["N", 0.1606, 0.1652, 0.6132], ["N", 0.3267, 0.4993, 0.6142], ["N", 0.4918, 0.8284, 0.6159], ["N", 0.4928, 0.3313, 0.6148], ["N", 0.6617, 0.6668, 0.6159], ["N", 0.8245, 0.9945, 0.6148], ["N", 0.6614, 0.1651, 0.6127], ["N", 0.8307, 0.4997, 0.6146], ["N", 0.9952, 0.8292, 0.6155], ["N", 0.9952, 0.333, 0.6136], ["Ga", 0.1668, 0.666, 0.5715], ["Ga", 0.332, 0.999, 0.57], ["Ga", 0.1659, 0.1667, 0.57], ["Ga", 0.3326, 0.5007, 0.5709], ["Ga", 0.4989, 0.8315, 0.5716], ["Ga", 0.499, 0.3334, 0.5707], ["Ga", 0.6664, 0.6674, 0.5717], ["Ga", 0.8314, 0.9983, 0.5709], ["Ga", 0.666, 0.1666, 0.5698], ["Ga", 0.8339, 0.5006, 0.5709], ["Ga", 0.9997, 0.8322, 0.5713], ["Ga", 0.9999, 0.3342, 0.5702], ["N", 0.0, 0.5, 0.5564], ["N", 0.1667, 0.8333, 0.5564], ["N", 0.0, 0.0, 0.5564], ["N", 0.1667, 0.3333, 0.5564], ["N", 0.3333, 0.6667, 0.5564], ["N", 0.3333, 0.1667, 0.5564], ["N", 0.5, 0.5, 0.5564], ["N", 0.6667, 0.8333, 0.5564], ["N", 0.5, 0.0, 0.5564], ["N", 0.6667, 0.3333, 0.5564], ["N", 0.8333, 0.6667, 0.5564], ["N", 0.8333, 0.1667, 0.5564], ["Ga", 0.0, 0.5, 0.5125], ["Ga", 0.1667, 0.8333, 0.5125], ["Ga", 0.0, 0.0, 0.5125], ["Ga", 0.1667, 0.3333, 0.5125], ["Ga", 0.3333, 0.6667, 0.5125], ["Ga", 0.3333, 0.1667, 0.5125], ["Ga", 0.5, 0.5, 0.5125], ["Ga", 0.6667, 0.8333, 0.5125], ["Ga", 0.5, 0.0, 0.5125], ["Ga", 0.6667, 0.3333, 0.5125], ["Ga", 0.8333, 0.6667, 0.5125], ["Ga", 0.8333, 0.1667, 0.5125], ["N", 0.1667, 0.6667, 0.4981], ["N", 0.3333, 1.0, 0.4981], ["N", 0.1667, 0.1667, 0.4981], ["N", 0.3333, 0.5, 0.4981], ["N", 0.5, 0.8333, 0.4981], ["N", 0.5, 0.3333, 0.4981], ["N", 0.6667, 0.6667, 0.4981], ["N", 0.8333, 1.0, 0.4981], ["N", 0.6667, 0.1667, 0.4981], ["N", 0.8333, 0.5, 0.4981], ["N", 0.0, 0.8333, 0.4981], ["N", 1.0, 0.3333, 0.4981], ["Ga", 0.1667, 0.6667, 0.4543], ["Ga", 0.3333, 1.0, 0.4543], ["Ga", 0.1667, 0.1667, 0.4543], ["Ga", 0.3333, 0.5, 0.4543], ["Ga", 0.5, 0.8333, 0.4543], ["Ga", 0.5, 0.3333, 0.4543], ["Ga", 0.6667, 0.6667, 0.4543], ["Ga", 0.8333, 1.0, 0.4543], ["Ga", 0.6667, 0.1667, 0.4543], ["Ga", 0.8333, 0.5, 0.4543], ["Ga", 0.0, 0.8333, 0.4543], ["Ga", 1.0, 0.3333, 0.4543], ["N", 0.0, 0.5, 0.4399], ["N", 0.1667, 0.8333, 0.4399], ["N", 0.0, 0.0, 0.4399], ["N", 0.1667, 0.3333, 0.4399], ["N", 0.3333, 0.6667, 0.4399], ["N", 0.3333, 0.1667, 0.4399], ["N", 0.5, 0.5, 0.4399], ["N", 0.6667, 0.8333, 0.4399], ["N", 0.5, 0.0, 0.4399], ["N", 0.6667, 0.3333, 0.4399], ["N", 0.8333, 0.6667, 0.4399], ["N", 0.8333, 0.1667, 0.4399], ["Ga", 0.0, 0.5, 0.3961], ["Ga", 0.1667, 0.8333, 0.3961], ["Ga", 0.0, 0.0, 0.3961], ["Ga", 0.1667, 0.3333, 0.3961], ["Ga", 0.3333, 0.6667, 0.3961], ["Ga", 0.3333, 0.1667, 0.3961], ["Ga", 0.5, 0.5, 0.3961], ["Ga", 0.6667, 0.8333, 0.3961], ["Ga", 0.5, 0.0, 0.3961], ["Ga", 0.6667, 0.3333, 0.3961], ["Ga", 0.8333, 0.6667, 0.3961], ["Ga", 0.8333, 0.1667, 0.3961], ["N", 0.1667, 0.6667, 0.3817], ["N", 0.3333, 1.0, 0.3817], ["N", 0.1667, 0.1667, 0.3817], ["N", 0.3333, 0.5, 0.3817], ["N", 0.5, 0.8333, 0.3817], ["N", 0.5, 0.3333, 0.3817], ["N", 0.6667, 0.6667, 0.3817], ["N", 0.8333, 1.0, 0.3817], ["N", 0.6667, 0.1667, 0.3817], ["N", 0.8333, 0.5, 0.3817], ["N", 0.0, 0.8333, 0.3817], ["N", 1.0, 0.3333, 0.3817], ["H", 0.3333, 1.0, 0.3588], ["H", 0.1667, 0.1667, 0.3588], ["H", 0.3333, 0.5, 0.3588], ["H", 0.5, 0.8333, 0.3588], ["H", 0.6667, 0.6667, 0.3588], ["H", 0.6667, 0.1667, 0.3588], ["H", 0.8333, 0.5, 0.3588], ["H", 0.0, 0.8333, 0.3588], ["H", 1.0, 0.3333, 0.3588], ["Ga", 0.0035, 0.5009, 0.0015], ["Ga", 0.1707, 0.8372, 0.0011], ["Ga", 0.003, 0.9999, 0.0016], ["Ga", 0.1706, 0.3359, 0.9992], ["Ga", 0.3327, 0.6663, 0.9986], ["Ga", 0.3393, 0.1736, 0.9971], ["Ga", 0.5052, 0.5023, 0.001], ["Ga", 0.6701, 0.8345, 0.9992], ["Ga", 0.5043, 0.0101, 0.9991], ["Ga", 0.6708, 0.3361, 0.0022], ["Ga", 0.8384, 0.6688, 0.0008], ["Ga", 0.8366, 0.1665, 0.0005], ["N", 0.1697, 0.67, 0.0146], ["N", 0.3358, 0.0063, 0.0139], ["N", 0.1709, 0.1689, 0.0131], ["N", 0.3375, 0.503, 0.0142], ["N", 0.5012, 0.8371, 0.0115], ["N", 0.5022, 0.3349, 0.015], ["N", 0.6707, 0.6693, 0.0145], ["N", 0.8352, 0.999, 0.0151], ["N", 0.6733, 0.1699, 0.0152], ["N", 0.8383, 0.5034, 0.0154], ["N", 0.0028, 0.8346, 0.0155], ["N", 0.0036, 0.3328, 0.0146], ["Ga", 0.1674, 0.6673, 0.0582], ["Ga", 0.334, 0.0017, 0.0577], ["Ga", 0.1681, 0.1674, 0.0575], ["Ga", 0.3337, 0.5005, 0.0579], ["Ga", 0.5001, 0.8339, 0.057], ["Ga", 0.4996, 0.333, 0.0583], ["Ga", 0.6673, 0.6672, 0.0582], ["Ga", 0.8333, 0.9996, 0.0584], ["Ga", 0.6677, 0.1668, 0.0584], ["Ga", 0.8341, 0.5006, 0.0587], ["Ga", 0.0002, 0.8333, 0.0587], ["Ga", 0.0005, 0.3328, 0.0582], ["N", 0.0, 0.5, 0.0726], ["N", 0.1667, 0.8333, 0.0726], ["N", 0.0, 0.0, 0.0726], ["N", 0.1667, 0.3333, 0.0726], ["N", 0.3333, 0.6667, 0.0726], ["N", 0.3333, 0.1667, 0.0726], ["N", 0.5, 0.5, 0.0726], ["N", 0.6667, 0.8333, 0.0726], ["N", 0.5, 0.0, 0.0726], ["N", 0.6667, 0.3333, 0.0726], ["N", 0.8333, 0.6667, 0.0726], ["N", 0.8333, 0.1667, 0.0726], ["Ga", 0.0, 0.5, 0.1164], ["Ga", 0.1667, 0.8333, 0.1164], ["Ga", 0.0, 0.0, 0.1164], ["Ga", 0.1667, 0.3333, 0.1164], ["Ga", 0.3333, 0.6667, 0.1164], ["Ga", 0.3333, 0.1667, 0.1164], ["Ga", 0.5, 0.5, 0.1164], ["Ga", 0.6667, 0.8333, 0.1164], ["Ga", 0.5, 0.0, 0.1164], ["Ga", 0.6667, 0.3333, 0.1164], ["Ga", 0.8333, 0.6667, 0.1164], ["Ga", 0.8333, 0.1667, 0.1164], ["N", 0.1667, 0.6667, 0.1308], ["N", 0.3333, 1.0, 0.1308], ["N", 0.1667, 0.1667, 0.1308], ["N", 0.3333, 0.5, 0.1308], ["N", 0.5, 0.8333, 0.1308], ["N", 0.5, 0.3333, 0.1308], ["N", 0.6667, 0.6667, 0.1308], ["N", 0.8333, 1.0, 0.1308], ["N", 0.6667, 0.1667, 0.1308], ["N", 0.8333, 0.5, 0.1308], ["N", 0.0, 0.8333, 0.1308], ["N", 1.0, 0.3333, 0.1308], ["Ga", 0.1667, 0.6667, 0.1746], ["Ga", 0.3333, 1.0, 0.1746], ["Ga", 0.1667, 0.1667, 0.1746], ["Ga", 0.3333, 0.5, 0.1746], ["Ga", 0.5, 0.8333, 0.1746], ["Ga", 0.5, 0.3333, 0.1746], ["Ga", 0.6667, 0.6667, 0.1746], ["Ga", 0.8333, 1.0, 0.1746], ["Ga", 0.6667, 0.1667, 0.1746], ["Ga", 0.8333, 0.5, 0.1746], ["Ga", 0.0, 0.8333, 0.1746], ["Ga", 1.0, 0.3333, 0.1746], ["N", 0.0, 0.5, 0.189], ["N", 0.1667, 0.8333, 0.189], ["N", 0.0, 0.0, 0.189], ["N", 0.1667, 0.3333, 0.189], ["N", 0.3333, 0.6667, 0.189], ["N", 0.3333, 0.1667, 0.189], ["N", 0.5, 0.5, 0.189], ["N", 0.6667, 0.8333, 0.189], ["N", 0.5, 0.0, 0.189], ["N", 0.6667, 0.3333, 0.189], ["N", 0.8333, 0.6667, 0.189], ["N", 0.8333, 0.1667, 0.189], ["Ga", 0.0, 0.5, 0.2329], ["Ga", 0.1667, 0.8333, 0.2329], ["Ga", 0.0, 0.0, 0.2329], ["Ga", 0.1667, 0.3333, 0.2329], ["Ga", 0.3333, 0.6667, 0.2329], ["Ga", 0.3333, 0.1667, 0.2329], ["Ga", 0.5, 0.5, 0.2329], ["Ga", 0.6667, 0.8333, 0.2329], ["Ga", 0.5, 0.0, 0.2329], ["Ga", 0.6667, 0.3333, 0.2329], ["Ga", 0.8333, 0.6667, 0.2329], ["Ga", 0.8333, 0.1667, 0.2329], ["N", 0.1667, 0.6667, 0.2472], ["N", 0.3333, 1.0, 0.2472], ["N", 0.1667, 0.1667, 0.2472], ["N", 0.3333, 0.5, 0.2472], ["N", 0.5, 0.8333, 0.2472], ["N", 0.5, 0.3333, 0.2472], ["N", 0.6667, 0.6667, 0.2472], ["N", 0.8333, 1.0, 0.2472], ["N", 0.6667, 0.1667, 0.2472], ["N", 0.8333, 0.5, 0.2472], ["N", 0.0, 0.8333, 0.2472], ["N", 1.0, 0.3333, 0.2472], ["H", 0.3333, 1.0, 0.2701], ["H", 0.1667, 0.1667, 0.2701], ["H", 0.3333, 0.5, 0.2701], ["H", 0.5, 0.8333, 0.2701], ["H", 0.6667, 0.6667, 0.2701], ["H", 0.6667, 0.1667, 0.2701], ["H", 0.8333, 0.5, 0.2701], ["H", 0.0, 0.8333, 0.2701], ["H", 1.0, 0.3333, 0.2701], ["O", 0.662, 0.3265, 0.6681], ["O", 0.1558, 0.9912, 0.8219], ["Ti", 0.0241, 0.3793, 0.8029], ["O", 0.5358, 0.6202, 0.9081], ["Ti", 0.3825, 0.3901, 0.9321], ["O", 0.646, 0.0459, 0.7143], ["O", 0.9424, 0.0947, 0.9036], ["Hf", 0.1696, 0.6636, 0.7016], ["O", 0.9869, 0.6897, 0.7245], ["O", 0.9305, 0.0325, 0.8489], ["Ti", 0.5212, 0.2044, 0.9352], ["O", 0.5348, 0.0283, 0.7637], ["O", 0.389, 0.6075, 0.8526], ["O", 0.8194, 0.2972, 0.7176], ["Ti", 0.5324, 0.0024, 0.8815], ["O", 0.1314, 0.4585, 0.7151], ["O", 0.6939, 0.3089, 0.9083], ["O", 0.3013, 0.2882, 0.7071], ["O", 0.6232, 0.2752, 0.8416], ["Hf", 0.6474, 0.4116, 0.8742], ["Ti", 0.7871, 0.6248, 0.7101], ["O", 0.9974, 0.3128, 0.8415], ["O", 0.7255, 0.105, 0.8731], ["O", 0.1605, 0.8556, 0.9601], ["Ti", 0.3485, 0.5863, 0.7637], ["O", 0.2796, 0.4545, 0.9095], ["Ti", 0.9037, 0.1661, 0.8682], ["O", 0.398, 0.1026, 0.8055], ["O", 0.3612, 0.2619, 0.7667], ["Ti", 0.3144, 0.464, 0.6929], ["O", 0.5134, 0.0794, 0.9615], ["O", 0.853, 0.6709, 0.9589], ["O", 0.2141, 0.878, 0.7714], ["O", 0.7352, 0.8574, 0.8054], ["Ti", 0.4522, 0.3148, 0.7306], ["O", 0.6957, 0.8309, 0.9576], ["Ti", 0.6776, 0.6636, 0.9324], ["O", 0.7289, 0.5546, 0.9108], ["O", 0.2452, 0.666, 0.7461], ["Ti", 0.4527, 0.5172, 0.8286], ["O", 0.3017, 0.631, 0.6743], ["O", 0.0079, 0.4936, 0.672], ["O", 0.1225, 0.7148, 0.8445], ["Ti", 0.0547, 0.5974, 0.8846], ["O", 0.5078, 0.8404, 0.8961], ["Hf", 0.273, 0.8916, 0.82], ["O", 0.9145, 0.794, 0.8508], ["Ti", 0.9462, 0.6309, 0.8273], ["O", 0.0826, 0.1465, 0.7954], ["Ti", 0.723, 0.1702, 0.7515], ["O", 0.4536, 0.4976, 0.6689], ["Ti", 0.6127, 0.898, 0.7902], ["O", 0.68, 0.359, 0.9616], ["O", 0.9953, 0.0101, 0.6683], ["O", 0.9682, 0.5053, 0.8043], ["Ti", 0.3452, 0.0124, 0.69], ["O", 0.8375, 0.1289, 0.96], ["O", 0.4188, 0.9533, 0.8498], ["Hf", 0.8394, 0.472, 0.9331], ["O", 0.5217, 0.5186, 0.9591], ["O", 0.1414, 0.3195, 0.6692], ["Ti", 0.8539, 0.9998, 0.9401], ["O", 0.984, 0.4324, 0.9052], ["O", 0.8252, 0.1934, 0.6667], ["O", 0.2744, 0.1083, 0.6668], ["O", 0.4551, 0.0764, 0.9049], ["O", 0.1965, 0.4549, 0.7866], ["Ti", 0.2717, 0.1798, 0.8027], ["Ti", 0.0254, 0.8334, 0.9369], ["O", 0.8088, 0.6388, 0.671], ["O", 0.9468, 0.7384, 0.7957], ["O", 0.3914, 0.8138, 0.7972], ["O", 0.9909, 0.9784, 0.9593], ["O", 0.1884, 0.3546, 0.9578], ["O", 0.1925, 0.8223, 0.6701], ["O", 0.3694, 0.228, 0.9559], ["Ti", 0.0619, 0.8486, 0.7487], ["O", 0.4793, 0.6056, 0.7926], ["Hf", 0.6534, 0.8658, 0.7158], ["O", 0.8263, 0.8296, 0.9122], ["Hf", 0.9716, 0.116, 0.7583], ["O", 0.6337, 0.837, 0.6729], ["O", 0.4672, 0.3385, 0.9048], ["Ti", 0.3971, 0.6505, 0.8912], ["O", 0.4673, 0.1666, 0.7145], ["O", 0.6287, 0.4658, 0.7242], ["O", 0.0001, 0.672, 0.9135], ["O", 0.0131, 0.1721, 0.7161], ["Hf", 0.9418, 0.9113, 0.8126], ["Ti", 0.5882, 0.1736, 0.8083], ["O", 0.7601, 0.0015, 0.7563], ["O", 0.2882, 0.6341, 0.9582], ["Ti", 0.13, 0.1155, 0.6932], ["Ti", 0.948, 0.9217, 0.8813], ["O", 0.4954, 0.0384, 0.6669], ["O", 0.3355, 0.324, 0.8273], ["O", 0.2268, 0.6461, 0.8996], ["O", 0.509, 0.7881, 0.7495], ["O", 0.3946, 0.5216, 0.7311], ["O", 0.8641, 0.5227, 0.8616], ["O", 0.6646, 0.0563, 0.8115], ["O", 0.7644, 0.768, 0.7209], ["O", 0.1475, 0.9917, 0.7194], ["Ti", 0.1609, 0.491, 0.9369], ["Ti", 0.3716, 0.8631, 0.7565], ["O", 0.6821, 0.28, 0.7754], ["O", 0.963, 0.9277, 0.7636], ["O", 0.0951, 0.9421, 0.9022], ["O", 0.6022, 0.5286, 0.8463], ["Ti", 0.9891, 0.3338, 0.6938], ["Ti", 0.6764, 0.1929, 0.6869], ["O", 0.9982, 0.4791, 0.9604], ["O", 0.3229, 0.8696, 0.7158], ["O", 0.9097, 0.2516, 0.7726]]}, "structure_after_r2scan": {"lattice_angstrom": [[9.567, 5.524, 0.0], [-9.567, 5.524, 0.0], [0.0, 0.0, 44.612]], "sites_fractional": [["Ga", 0.9938, 0.4967, 0.6302], ["Ga", 0.1652, 0.8293, 0.6285], ["Ga", 0.9935, 0.9961, 0.6271], ["Ga", 0.1604, 0.3298, 0.6267], ["Ga", 0.3268, 0.6618, 0.631], ["Ga", 0.3243, 0.1612, 0.6272], ["Ga", 0.4935, 0.4993, 0.6289], ["Ga", 0.6596, 0.8313, 0.6315], ["Ga", 0.497, 0.9993, 0.6274], ["Ga", 0.6634, 0.3323, 0.6273], ["Ga", 0.8272, 0.6624, 0.6295], ["Ga", 0.8286, 0.1667, 0.6285], ["N", 0.1616, 0.6612, 0.6149], ["N", 0.3296, 0.9975, 0.6136], ["N", 0.1609, 0.1638, 0.6131], ["N", 0.3271, 0.4985, 0.614], ["N", 0.4923, 0.8291, 0.6156], ["N", 0.4933, 0.3309, 0.6152], ["N", 0.6621, 0.6661, 0.6154], ["N", 0.8255, 0.9973, 0.615], ["N", 0.6623, 0.1644, 0.6134], ["N", 0.8307, 0.4988, 0.6143], ["N", 0.9968, 0.829, 0.6153], ["N", 0.9952, 0.3327, 0.6142], ["Ga", 0.1663, 0.6654, 0.5713], ["Ga", 0.333, 0.9995, 0.5703], ["Ga", 0.1661, 0.1666, 0.5699], ["Ga", 0.3327, 0.5005, 0.5707], ["Ga", 0.4988, 0.8321, 0.5715], ["Ga", 0.4991, 0.3334, 0.5709], ["Ga", 0.6663, 0.6671, 0.5714], ["Ga", 0.8314, 0.9995, 0.5711], ["Ga", 0.6663, 0.1663, 0.5703], ["Ga", 0.834, 0.5004, 0.5708], ["Ga", 0.9997, 0.8323, 0.5711], ["Ga", 0.9993, 0.3338, 0.5707], ["N", 0.0, 0.5, 0.5564], ["N", 0.1667, 0.8333, 0.5564], ["N", 0.0, 0.0, 0.5564], ["N", 0.1667, 0.3333, 0.5564], ["N", 0.3333, 0.6667, 0.5564], ["N", 0.3333, 0.1667, 0.5564], ["N", 0.5, 0.5, 0.5564], ["N", 0.6667, 0.8333, 0.5564], ["N", 0.5, 0.0, 0.5564], ["N", 0.6667, 0.3333, 0.5564], ["N", 0.8333, 0.6667, 0.5564], ["N", 0.8333, 0.1667, 0.5564], ["Ga", 0.0, 0.5, 0.5125], ["Ga", 0.1667, 0.8333, 0.5125], ["Ga", 0.0, 0.0, 0.5125], ["Ga", 0.1667, 0.3333, 0.5125], ["Ga", 0.3333, 0.6667, 0.5125], ["Ga", 0.3333, 0.1667, 0.5125], ["Ga", 0.5, 0.5, 0.5125], ["Ga", 0.6667, 0.8333, 0.5125], ["Ga", 0.5, 0.0, 0.5125], ["Ga", 0.6667, 0.3333, 0.5125], ["Ga", 0.8333, 0.6667, 0.5125], ["Ga", 0.8333, 0.1667, 0.5125], ["N", 0.1667, 0.6667, 0.4981], ["N", 0.3333, 1.0, 0.4981], ["N", 0.1667, 0.1667, 0.4981], ["N", 0.3333, 0.5, 0.4981], ["N", 0.5, 0.8333, 0.4981], ["N", 0.5, 0.3333, 0.4981], ["N", 0.6667, 0.6667, 0.4981], ["N", 0.8333, 1.0, 0.4981], ["N", 0.6667, 0.1667, 0.4981], ["N", 0.8333, 0.5, 0.4981], ["N", 0.0, 0.8333, 0.4981], ["N", 1.0, 0.3333, 0.4981], ["Ga", 0.1667, 0.6667, 0.4543], ["Ga", 0.3333, 1.0, 0.4543], ["Ga", 0.1667, 0.1667, 0.4543], ["Ga", 0.3333, 0.5, 0.4543], ["Ga", 0.5, 0.8333, 0.4543], ["Ga", 0.5, 0.3333, 0.4543], ["Ga", 0.6667, 0.6667, 0.4543], ["Ga", 0.8333, 1.0, 0.4543], ["Ga", 0.6667, 0.1667, 0.4543], ["Ga", 0.8333, 0.5, 0.4543], ["Ga", 0.0, 0.8333, 0.4543], ["Ga", 1.0, 0.3333, 0.4543], ["N", 0.0, 0.5, 0.4399], ["N", 0.1667, 0.8333, 0.4399], ["N", 0.0, 0.0, 0.4399], ["N", 0.1667, 0.3333, 0.4399], ["N", 0.3333, 0.6667, 0.4399], ["N", 0.3333, 0.1667, 0.4399], ["N", 0.5, 0.5, 0.4399], ["N", 0.6667, 0.8333, 0.4399], ["N", 0.5, 0.0, 0.4399], ["N", 0.6667, 0.3333, 0.4399], ["N", 0.8333, 0.6667, 0.4399], ["N", 0.8333, 0.1667, 0.4399], ["Ga", 0.0, 0.5, 0.3961], ["Ga", 0.1667, 0.8333, 0.3961], ["Ga", 0.0, 0.0, 0.3961], ["Ga", 0.1667, 0.3333, 0.3961], ["Ga", 0.3333, 0.6667, 0.3961], ["Ga", 0.3333, 0.1667, 0.3961], ["Ga", 0.5, 0.5, 0.3961], ["Ga", 0.6667, 0.8333, 0.3961], ["Ga", 0.5, 0.0, 0.3961], ["Ga", 0.6667, 0.3333, 0.3961], ["Ga", 0.8333, 0.6667, 0.3961], ["Ga", 0.8333, 0.1667, 0.3961], ["N", 0.1667, 0.6667, 0.3817], ["N", 0.3333, 1.0, 0.3817], ["N", 0.1667, 0.1667, 0.3817], ["N", 0.3333, 0.5, 0.3817], ["N", 0.5, 0.8333, 0.3817], ["N", 0.5, 0.3333, 0.3817], ["N", 0.6667, 0.6667, 0.3817], ["N", 0.8333, 1.0, 0.3817], ["N", 0.6667, 0.1667, 0.3817], ["N", 0.8333, 0.5, 0.3817], ["N", 0.0, 0.8333, 0.3817], ["N", 1.0, 0.3333, 0.3817], ["H", 0.3333, 1.0, 0.3588], ["H", 0.1667, 0.1667, 0.3588], ["H", 0.3333, 0.5, 0.3588], ["H", 0.5, 0.8333, 0.3588], ["H", 0.6667, 0.6667, 0.3588], ["H", 0.6667, 0.1667, 0.3588], ["H", 0.8333, 0.5, 0.3588], ["H", 0.0, 0.8333, 0.3588], ["H", 1.0, 0.3333, 0.3588], ["Ga", 0.0058, 0.5012, 0.0015], ["Ga", 0.1725, 0.8374, 0.0019], ["Ga", 0.0051, 0.0009, 0.0022], ["Ga", 0.1723, 0.3364, 0.9991], ["Ga", 0.3343, 0.6672, 0.999], ["Ga", 0.3408, 0.1728, 0.9979], ["Ga", 0.507, 0.5036, 0.0002], ["Ga", 0.6728, 0.8355, 0.9992], ["Ga", 0.5063, 0.0102, 0.9987], ["Ga", 0.6728, 0.337, 0.0018], ["Ga", 0.8409, 0.669, 0.0008], ["Ga", 0.8386, 0.167, 0.0007], ["N", 0.1714, 0.6699, 0.015], ["N", 0.339, 0.0069, 0.0141], ["N", 0.1733, 0.1702, 0.0134], ["N", 0.3397, 0.5035, 0.014], ["N", 0.5038, 0.8378, 0.0115], ["N", 0.5045, 0.3367, 0.0146], ["N", 0.6724, 0.6693, 0.0141], ["N", 0.8369, 0.9995, 0.0153], ["N", 0.6746, 0.1705, 0.0149], ["N", 0.8402, 0.5034, 0.0154], ["N", 0.0044, 0.835, 0.0158], ["N", 0.0058, 0.3333, 0.0146], ["Ga", 0.1673, 0.6671, 0.0584], ["Ga", 0.3345, 0.0018, 0.0579], ["Ga", 0.1683, 0.1678, 0.0577], ["Ga", 0.3341, 0.5004, 0.0578], ["Ga", 0.5004, 0.8342, 0.057], ["Ga", 0.5, 0.3336, 0.0581], ["Ga", 0.6674, 0.667, 0.058], ["Ga", 0.8334, 0.9997, 0.0585], ["Ga", 0.6677, 0.1669, 0.0583], ["Ga", 0.8343, 0.5006, 0.0586], ["Ga", 0.0002, 0.8332, 0.0588], ["Ga", 0.0007, 0.3328, 0.0582], ["N", 0.0, 0.5, 0.0726], ["N", 0.1667, 0.8333, 0.0726], ["N", 0.0, 0.0, 0.0726], ["N", 0.1667, 0.3333, 0.0726], ["N", 0.3333, 0.6667, 0.0726], ["N", 0.3333, 0.1667, 0.0726], ["N", 0.5, 0.5, 0.0726], ["N", 0.6667, 0.8333, 0.0726], ["N", 0.5, 0.0, 0.0726], ["N", 0.6667, 0.3333, 0.0726], ["N", 0.8333, 0.6667, 0.0726], ["N", 0.8333, 0.1667, 0.0726], ["Ga", 0.0, 0.5, 0.1164], ["Ga", 0.1667, 0.8333, 0.1164], ["Ga", 0.0, 0.0, 0.1164], ["Ga", 0.1667, 0.3333, 0.1164], ["Ga", 0.3333, 0.6667, 0.1164], ["Ga", 0.3333, 0.1667, 0.1164], ["Ga", 0.5, 0.5, 0.1164], ["Ga", 0.6667, 0.8333, 0.1164], ["Ga", 0.5, 0.0, 0.1164], ["Ga", 0.6667, 0.3333, 0.1164], ["Ga", 0.8333, 0.6667, 0.1164], ["Ga", 0.8333, 0.1667, 0.1164], ["N", 0.1667, 0.6667, 0.1308], ["N", 0.3333, 1.0, 0.1308], ["N", 0.1667, 0.1667, 0.1308], ["N", 0.3333, 0.5, 0.1308], ["N", 0.5, 0.8333, 0.1308], ["N", 0.5, 0.3333, 0.1308], ["N", 0.6667, 0.6667, 0.1308], ["N", 0.8333, 1.0, 0.1308], ["N", 0.6667, 0.1667, 0.1308], ["N", 0.8333, 0.5, 0.1308], ["N", 0.0, 0.8333, 0.1308], ["N", 1.0, 0.3333, 0.1308], ["Ga", 0.1667, 0.6667, 0.1746], ["Ga", 0.3333, 1.0, 0.1746], ["Ga", 0.1667, 0.1667, 0.1746], ["Ga", 0.3333, 0.5, 0.1746], ["Ga", 0.5, 0.8333, 0.1746], ["Ga", 0.5, 0.3333, 0.1746], ["Ga", 0.6667, 0.6667, 0.1746], ["Ga", 0.8333, 1.0, 0.1746], ["Ga", 0.6667, 0.1667, 0.1746], ["Ga", 0.8333, 0.5, 0.1746], ["Ga", 0.0, 0.8333, 0.1746], ["Ga", 1.0, 0.3333, 0.1746], ["N", 0.0, 0.5, 0.189], ["N", 0.1667, 0.8333, 0.189], ["N", 0.0, 0.0, 0.189], ["N", 0.1667, 0.3333, 0.189], ["N", 0.3333, 0.6667, 0.189], ["N", 0.3333, 0.1667, 0.189], ["N", 0.5, 0.5, 0.189], ["N", 0.6667, 0.8333, 0.189], ["N", 0.5, 0.0, 0.189], ["N", 0.6667, 0.3333, 0.189], ["N", 0.8333, 0.6667, 0.189], ["N", 0.8333, 0.1667, 0.189], ["Ga", 0.0, 0.5, 0.2329], ["Ga", 0.1667, 0.8333, 0.2329], ["Ga", 0.0, 0.0, 0.2329], ["Ga", 0.1667, 0.3333, 0.2329], ["Ga", 0.3333, 0.6667, 0.2329], ["Ga", 0.3333, 0.1667, 0.2329], ["Ga", 0.5, 0.5, 0.2329], ["Ga", 0.6667, 0.8333, 0.2329], ["Ga", 0.5, 0.0, 0.2329], ["Ga", 0.6667, 0.3333, 0.2329], ["Ga", 0.8333, 0.6667, 0.2329], ["Ga", 0.8333, 0.1667, 0.2329], ["N", 0.1667, 0.6667, 0.2472], ["N", 0.3333, 1.0, 0.2472], ["N", 0.1667, 0.1667, 0.2472], ["N", 0.3333, 0.5, 0.2472], ["N", 0.5, 0.8333, 0.2472], ["N", 0.5, 0.3333, 0.2472], ["N", 0.6667, 0.6667, 0.2472], ["N", 0.8333, 1.0, 0.2472], ["N", 0.6667, 0.1667, 0.2472], ["N", 0.8333, 0.5, 0.2472], ["N", 0.0, 0.8333, 0.2472], ["N", 1.0, 0.3333, 0.2472], ["H", 0.3333, 1.0, 0.2701], ["H", 0.1667, 0.1667, 0.2701], ["H", 0.3333, 0.5, 0.2701], ["H", 0.5, 0.8333, 0.2701], ["H", 0.6667, 0.6667, 0.2701], ["H", 0.6667, 0.1667, 0.2701], ["H", 0.8333, 0.5, 0.2701], ["H", 0.0, 0.8333, 0.2701], ["H", 1.0, 0.3333, 0.2701], ["O", 0.6654, 0.3243, 0.6679], ["O", 0.151, 0.9833, 0.8207], ["Ti", 0.0457, 0.3409, 0.7988], ["O", 0.5637, 0.6537, 0.9058], ["Ti", 0.3813, 0.3778, 0.9337], ["O", 0.6764, 0.0525, 0.7157], ["O", 0.9413, 0.0935, 0.903], ["Hf", 0.1578, 0.654, 0.6992], ["O", 0.9903, 0.6915, 0.7226], ["O", 0.9429, 0.0233, 0.8481], ["Ti", 0.5281, 0.2016, 0.9349], ["O", 0.5163, 0.0302, 0.756], ["O", 0.3935, 0.5991, 0.8515], ["O", 0.8128, 0.3065, 0.7205], ["Ti", 0.5442, 0.0144, 0.8778], ["O", 0.1312, 0.456, 0.7127], ["O", 0.703, 0.3082, 0.908], ["O", 0.2982, 0.2892, 0.7077], ["O", 0.6135, 0.2592, 0.8441], ["Hf", 0.6532, 0.4099, 0.8743], ["Ti", 0.7949, 0.6299, 0.7091], ["O", 0.0196, 0.2976, 0.8391], ["O", 0.7337, 0.1026, 0.8663], ["O", 0.1647, 0.8538, 0.9613], ["Ti", 0.3567, 0.5923, 0.7606], ["O", 0.3016, 0.4666, 0.9108], ["Ti", 0.9128, 0.1558, 0.8654], ["O", 0.3942, 0.0949, 0.8025], ["O", 0.385, 0.2725, 0.7656], ["Ti", 0.3105, 0.4645, 0.6922], ["O", 0.5186, 0.0734, 0.9603], ["O", 0.857, 0.6688, 0.9592], ["O", 0.1934, 0.8489, 0.7747], ["O", 0.7394, 0.8393, 0.8104], ["Ti", 0.4579, 0.3258, 0.7288], ["O", 0.7031, 0.8334, 0.9578], ["Ti", 0.6878, 0.6674, 0.9317], ["O", 0.7356, 0.5544, 0.9101], ["O", 0.2596, 0.6732, 0.7397], ["Ti", 0.4629, 0.5207, 0.8261], ["O", 0.301, 0.6313, 0.673], ["O", 0.002, 0.4983, 0.6724], ["O", 0.1287, 0.6986, 0.8426], ["Ti", 0.0652, 0.6026, 0.8849], ["O", 0.5074, 0.8479, 0.8914], ["Hf", 0.2678, 0.8835, 0.8191], ["O", 0.9293, 0.7904, 0.8589], ["Ti", 0.9529, 0.5752, 0.8245], ["O", 0.1093, 0.1717, 0.7882], ["Ti", 0.7175, 0.1404, 0.7582], ["O", 0.4521, 0.4958, 0.6688], ["Ti", 0.6181, 0.8571, 0.7883], ["O", 0.6833, 0.3573, 0.9611], ["O", 0.9928, 0.0105, 0.6677], ["O", 0.982, 0.4633, 0.7998], ["Ti", 0.3395, 0.0104, 0.688], ["O", 0.8434, 0.1307, 0.9603], ["O", 0.4433, 0.9711, 0.8436], ["Hf", 0.8467, 0.4732, 0.933], ["O", 0.5227, 0.5182, 0.9576], ["O", 0.1476, 0.3119, 0.6685], ["Ti", 0.8605, 0.0015, 0.9407], ["O", 0.9967, 0.4387, 0.9057], ["O", 0.8255, 0.2037, 0.6688], ["O", 0.2721, 0.1075, 0.6677], ["O", 0.4646, 0.0816, 0.9027], ["O", 0.2213, 0.4592, 0.7842], ["Ti", 0.2792, 0.1823, 0.7999], ["Ti", 0.0322, 0.8353, 0.9375], ["O", 0.8125, 0.6407, 0.6701], ["O", 0.8938, 0.6717, 0.8045], ["O", 0.3853, 0.8105, 0.7946], ["O", 0.9984, 0.9836, 0.9603], ["O", 0.1927, 0.3535, 0.9576], ["O", 0.204, 0.8253, 0.6691], ["O", 0.3729, 0.2213, 0.9567], ["Ti", 0.0835, 0.8585, 0.7443], ["O", 0.4979, 0.636, 0.7915], ["Hf", 0.6588, 0.864, 0.7141], ["O", 0.849, 0.8336, 0.9151], ["Hf", 0.9776, 0.0747, 0.7547], ["O", 0.6351, 0.8331, 0.6716], ["O", 0.4758, 0.3412, 0.9057], ["Ti", 0.4091, 0.6551, 0.8897], ["O", 0.4792, 0.1774, 0.7117], ["O", 0.6372, 0.4727, 0.7236], ["O", 0.0076, 0.6754, 0.9135], ["O", 0.9914, 0.1731, 0.7148], ["Hf", 0.931, 0.8631, 0.8175], ["Ti", 0.5773, 0.1506, 0.8116], ["O", 0.7624, 0.9622, 0.7574], ["O", 0.2925, 0.6363, 0.9587], ["Ti", 0.1174, 0.1393, 0.6913], ["Ti", 0.9681, 0.9312, 0.8836], ["O", 0.4963, 0.0286, 0.6694], ["O", 0.3454, 0.3276, 0.8245], ["O", 0.2371, 0.6483, 0.8995], ["O", 0.5105, 0.7904, 0.7473], ["O", 0.4062, 0.5226, 0.7297], ["O", 0.8701, 0.5029, 0.8611], ["O", 0.6597, 0.0363, 0.8009], ["O", 0.7814, 0.778, 0.7198], ["O", 0.1093, 0.0252, 0.7256], ["Ti", 0.1712, 0.4956, 0.9365], ["Ti", 0.366, 0.8621, 0.7559], ["O", 0.6847, 0.2612, 0.7803], ["O", 0.9724, 0.8943, 0.7704], ["O", 0.1158, 0.956, 0.9054], ["O", 0.603, 0.5239, 0.8457], ["Ti", 0.9605, 0.3235, 0.6974], ["Ti", 0.6566, 0.1999, 0.6935], ["O", 0.0042, 0.4814, 0.9606], ["O", 0.2638, 0.8932, 0.7217], ["O", 0.915, 0.2175, 0.7708]]}, "definitions": "The barrier for holes is the channel's valence edge less the insulator's, and that for electrons is the insulator's conduction edge less the channel's. By our own rule, the glass's valence edge passes over one filled level for every 20 anions, which in oxides usually puts it 0.2 to 0.7 eV under the highest, and with nitrogen can put it further. Its conduction edge passes over up to as many empty levels that are spread over fewer than ten atoms.", "run_times": ["r²SCAN and HSE06 on the channel's crystal (4 atoms): 11 s on 16 vCPUs (Intel Xeon).", "melt, quench and vibrations of the glass with PET-MAD, 6 runs (105 atoms): 1,801 to 2,863 s each on 4 vCPUs (AMD EPYC).", "r²SCAN relaxation of the glass in the DFT code, 6 runs (105 atoms): 238 to 705 s each on 16 vCPUs (AMD EPYC, Intel Xeon).", "levels of the glass in the DFT code, once with HSE06 and twice with dielectric-dependent PBE0, 6 runs (105 atoms): 349 to 1,155 s each on 16 vCPUs (AMD EPYC, Intel Xeon).", "melt and quench of the insulator on the channel with PET-MAD, 10 runs (282 atoms): 697 to 2,134 s each on 16 vCPUs (AMD EPYC, Intel Xeon).", "r²SCAN relaxation of the stack in the DFT code, 10 runs (372 atoms): 369 to 894 s each on 16 vCPUs (AMD EPYC)."]}